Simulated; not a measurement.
{"formula": "Mg5Rh4Ga2", "space_group": "P-1", "property": "Bader charges", "method": {"name": "r²SCAN, with Bader's analysis of the density", "program": "our DFT code", "known_error": "In our tests on over 100 crystals, our DFT code's and VASP's mean charges of an element differed by 0.01 e in the median, and by about 0.3 e at most, in perchlorates, where our DFT code's match a calculation with all the electrons."}, "notes": ["Sites are numbered by element in the order of the structure's list, and are given only where an element's atoms differ by 0.05 e or more.", "A Bader charge is not an oxidation state: in a salt it's usually smaller, and in an alloy it also counts how the atoms share the space.", "Our own script averages the atoms' charges, and gives any maximum of the density on a bond between two like atoms of a non-metal or metalloid to those atoms.", "Electrons between the atoms, as in an electride, count as an atom's unless the density has a maximum there."], "structure": {"cell": {"a": 3.005, "b": 7.943, "c": 8.465, "alpha": 62.69, "beta": 80.84, "gamma": 83.02}, "sites": [["Mg", "1a", 0, 0, 0], ["Mg", "2i", 0.0613, 0.0445, 0.3167], ["Mg", "2i", 0.2804, 0.6477, 0.3374], ["Rh", "2i", 0.3988, 0.2548, 0.4428], ["Rh", "2i", 0.4507, 0.7075, 0.9765], ["Ga", "2i", 0.0578, 0.5604, 0.8174]], "relaxed_in": "r²SCAN", "starting_structure": "a calculated one from the Alexandria database"}, "values": {"mean_charges_e": {"Mg": 1.5, "Rh": -2.01, "Ga": 0.27}, "charges_of_unlike_sites_e": {"Mg1": 1.44, "Mg2": 1.53, "Mg3": 1.5, "Rh1": -2.16, "Rh2": -1.86}, "mean_basin_volumes_Å3": {"Mg": 6.7, "Rh": 29.1, "Ga": 13.6}}, "ground_state": {"method": "r²SCAN", "program": "our DFT code", "energy_above_hull_meV_per_atom": 38, "magnetic_order": "none"}, "run_times": {"this_property": ["Our DFT code, r²SCAN single point with Bader charges (11 atoms, 504 k-points): 22 s on 16 vCPUs (AMD EPYC)."]}}